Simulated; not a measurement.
{"material": "amorphous Ge₃₃S₃₇Se₃₀", "nominal_atomic_percent": {"Ge": 33.0, "S": 37.0, "Se": 30.0}, "how_its_cells_were_made": "A learned potential (a NEP) cooled 6 melts of about 100 atoms (starting temperature 1200 K) at 0.7 K/ps, under 0.3 GPa, and another, PET-MAD, annealed them. VASP, in r²SCAN+rVV10 without spin, then relaxed each glass's atoms and volume at 0 K. The melts were cooled under a load, which was chosen to bring six trial glasses near their measured densities. So fast a quench leaves more disorder than a real glass has, and the composition may really crystallise or unmix.", "cell": "Number 1 of 6. One cell's values scatter about the glass's.", "atoms_in_the_cell": {"Ge": 33, "S": 37, "Se": 30}, "structure": {"method": "A learned potential's quench, last relaxed in r²SCAN+rVV10 by our DFT code.", "cubic_cell_side_angstrom": 14.301, "positions_angstrom": {"Ge": [[10.5, 3.16, 4.17], [11.54, 0.74, 11.18], [10.43, 8.24, 10.36], [5.58, 9.29, 12.78], [5.03, 6.24, 10.9], [2.45, 8.97, 11.93], [2.23, 7.71, 2.49], [14.07, 10.94, 6.56], [8.3, 5.65, 9.83], [0.5, 6.36, 14.16], [12.8, 3.92, 12.45], [8.63, 12.1, 4.5], [5.92, 13.5, 5.63], [4.96, 6.08, 3.72], [10.28, 6.2, 13.16], [5.5, 1.01, 13.73], [13.08, 2.94, 5.56], [13.69, 9.32, 0.54], [8.94, 9.25, 13.5], [0.13, 14.18, 1.75], [1.76, 3.08, 7.56], [10.68, 11.58, 11.26], [11.9, 12.82, 2.75], [3.7, 11.19, 9.78], [6.51, 2.87, 10.89], [3.79, 4.64, 6.17], [0.03, 8.46, 5.14], [11.23, 9.92, 4.58], [2.78, 0.63, 0.6], [8.06, 14.13, 11.65], [12.92, 3.11, 9.06], [7.52, 3.69, 3.67], [2.88, 12.58, 7.38]], "S": [[2.44, 6.17, 0.88], [0.03, 8.85, 7.36], [3.46, 0.89, 12.78], [6.58, 12.5, 3.74], [7.03, 10.02, 0.03], [4.77, 1.0, 1.55], [12.29, 4.73, 10.45], [3.6, 10.49, 7.64], [9.73, 1.1, 12.43], [8.81, 5.08, 11.93], [11.31, 4.42, 14.04], [9.85, 13.5, 3.26], [5.9, 2.46, 4.61], [6.49, 6.84, 9.32], [6.67, 12.17, 7.28], [3.68, 13.39, 9.29], [12.79, 4.38, 7.25], [13.71, 13.68, 3.81], [1.84, 12.95, 1.0], [8.86, 12.5, 10.32], [1.77, 10.77, 10.8], [1.1, 1.86, 1.44], [6.51, 0.72, 10.26], [3.94, 2.67, 7.24], [11.95, 10.61, 2.55], [0.63, 10.54, 4.56], [11.45, 10.1, 9.74], [4.37, 8.1, 2.99], [11.33, 1.54, 5.5], [1.26, 6.81, 4.33], [9.43, 7.46, 0.47], [7.95, 3.52, 9.28], [13.16, 7.07, 1.1], [11.7, 7.45, 12.02], [13.16, 1.73, 12.37], [1.37, 9.59, 1.78], [0.57, 4.43, 13.08]], "Se": [[12.58, 4.17, 3.61], [5.78, 6.91, 13.01], [9.99, 6.76, 8.57], [6.83, 2.94, 13.28], [12.6, 12.93, 11.19], [8.35, 8.75, 11.28], [8.9, 9.76, 4.36], [0.54, 12.84, 7.68], [12.09, 7.75, 4.65], [12.36, 13.81, 0.66], [3.57, 9.77, 13.83], [4.38, 3.97, 10.7], [6.69, 5.4, 2.27], [8.75, 12.77, 6.82], [9.12, 2.54, 2.35], [6.85, 13.38, 13.54], [7.2, 1.21, 5.94], [11.3, 1.38, 8.91], [1.9, 5.44, 7.37], [5.78, 10.43, 10.64], [3.55, 13.65, 5.39], [10.59, 10.95, 13.55], [3.08, 7.41, 10.23], [8.97, 4.51, 5.37], [0.91, 2.0, 5.61], [0.33, 8.18, 12.54], [0.81, 2.27, 9.55], [5.6, 6.15, 6.02], [3.31, 4.38, 3.84], [11.75, 11.47, 6.3]]}}, "density": {"method": "The volume that VASP's r²SCAN+rVV10 gave after the learned potential's quench.", "known_error": "It was about 4% under the measured density in 32 chalcogenide glasses and films.", "g_per_cm3": 3.38}, "thermal_conductivity": {"method": "Calculated by the harmonic theory of Allen and Feldman, in r²SCAN+rVV10 without spin, by our plane-wave PAW DFT code. That relaxed the cell's atoms again at its volume, to 0.003 eV/Å, and found its force constants by perturbation theory, at 300 eV and Γ. They were interpolated to 4×4×4 wavevectors, with the long-ranged forces of the Born charges. A mode's diffusivity sums its couplings to the others by the heat flux, and we gave that sum's delta function a Gaussian's standard deviation of 0.54 meV, which is four spacings of the lower half of the modes. The modes have Bose–Einstein statistics, and the structure is frozen at every temperature. Anharmonicity, the long free paths of sound waves, any electrons' heat and a film's interfaces are left out.", "known_error": "It usually reads low, and it failed its check on changes. For about 35 chalcogenide glasses and films at room temperature, it gave a median of about 0.75 of the measured value, and 0.6 to 1.15 for eight in ten. Most bulk selenides read about 0.7, as did Ge₂Sb₂Te₅, the best-measured film, while one laboratory's films and two Te-rich glasses mostly read high. It followed the changes among bulk Ge–Ga–Se glasses, but among like tellurides it did worse than assuming none. Other temperatures are unchecked, and many such glasses soften or crystallise below 600 K.", "at_300_k_w_per_m_k": 0.171, "along_x_y_and_z_at_300_k_w_per_m_k": [0.222, 0.173, 0.118], "by_temperature_w_per_m_k": {"100 K": 0.141, "150 K": 0.156, "200 K": 0.164, "250 K": 0.168, "300 K": 0.171, "400 K": 0.174, "500 K": 0.175, "600 K": 0.176}}, "dielectric_response": {"method": "Perturbation theory in r²SCAN+rVV10 by our DFT code, on one shifted k-point, with the ions' part from the harmonic modes at Γ. One soft mode can dominate that part in a cell.", "known_error": "These weren't checked against measurements, and defect levels in a quenched cell's gap can inflate them. In 99 chalcogenide cells the electronic constant was a median 6% above that of a method in VASP, and the static one 9%.", "electronic_dielectric_constant": 4.91, "static_dielectric_constant": 6.61, "mean_born_charges_e": {"Ge": 2.38, "S": -1.3, "Se": -1.02}}, "run_times": ["r²SCAN+rVV10 relaxation, perturbation theory with a field and Allen–Feldman sums in our DFT code (100 atoms): 826 s on 16 vCPUs (AMD EPYC)."]}